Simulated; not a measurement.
{"formula": "Pb2GeS4", "space_group": "P2_1/c", "property": "band gap under pressure", "method": {"name": "r²SCAN+rVV10, from cells of slightly less and more volume with the shape and atoms relaxed, at 0 K", "program": "dft", "known_error": "In our tests of r²SCAN on nine mostly stiff crystals without moments, the gap's dE/d ln V was on average 1.0 eV from the measured one and its dE/dP 7 meV per GPa, though a soft crystal's error per GPa can be many times that."}, "notes": ["The slopes leave out spin–orbit coupling, which can change them.", "The remaining notes are on the crystal's structure and ground state.", "The gap in r²SCAN+rVV10 is typically 20 to 30% too narrow, by our tests.", "With spin–orbit coupling a gap in r²SCAN+rVV10 is usually too narrow, so it needn't be nearer the real one than the gap without."], "caution": "The crystal's structure or ground state is in some doubt; see the notes after the results.", "structure": {"cell": {"a": 7.966, "b": 9.04, "c": 10.878, "beta": 114.25}, "sites": [["Pb", "4e", 0.0387, 0.1768, 0.3406], ["Pb", "4e", 0.407, 0.0611, 0.1523], ["Ge", "4e", 0.286, 0.6892, 0.9941], ["S", "4e", 0.0811, 0.632, 0.4422], ["S", "4e", 0.2301, 0.5891, 0.7961], ["S", "4e", 0.2481, 0.5157, 0.1258], ["S", "4e", 0.4433, 0.2022, 0.8993]], "relaxed_in": "r²SCAN+rVV10", "starting_structure": "a measured one from the Crystallography Open Database"}, "values": {"gap_slope_with_pressure_meV_per_GPa": -113, "gap_slope_with_log_volume_eV": 2.86, "least_direct_gap_slope_with_log_volume_eV": 2.46, "hydrostatic_bulk_modulus_GPa": 25.4}, "ground_state": {"method": "r²SCAN+rVV10", "program": "dft", "energy_above_hull_meV_per_atom": 0, "band_gap_eV": 2.18, "band_gap_with_spin_orbit_eV": 1.92, "magnetic_order": "none"}, "notes_on_the_results": {"notes": ["With 2% less and more volume (steps of 0.02 in ln V), and the shape and atoms relaxed, the pressure changes by +0.52 and −0.50 GPa, which is a bulk modulus of 25.4 GPa. Each 1% of volume changes a by 0.29%, b by 0.71% and c by 0.03%, and the angles too.", "The r²SCAN+rVV10 gap changes by −56 meV when squeezed and by +58 meV when stretched, so dE/d ln V is 2.86 eV and dE/dP is −112.6 meV per GPa.", "The least direct gap changes by −47 meV when squeezed and by +52 meV when stretched, so its dE/d ln V is 2.46 eV and its dE/dP is −96.8 meV per GPa.", "The remaining notes are on the crystal's structure and ground state.", "The ground state's band edges weren't searched for again with spin–orbit coupling, so its gap with that may be too wide."]}, "run_times": {"this_property": ["r²SCAN+rVV10 relaxation in a fixed cell, 9 runs (28 atoms, 48 k-points): from 14 s (1 step) to 1.7 min (5 steps) on 16 vCPUs, summing to 7.0 min.", "r²SCAN+rVV10 single point with band energies, 3 runs (28 atoms, 16 k-points, bands at 24 k-points): 12 to 19 s each on 16 vCPUs, summing to 46 s.", "Together these used 2.1 vCPU-hours."]}}